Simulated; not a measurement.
{"formula": "Sr3Al2As4", "space_group": "Pnnm", "property": "orbital make-up of the electronic states", "method": {"name": "r²SCAN+rVV10, with Löwdin's projections of the states", "program": "our DFT code", "known_error": "In our tests on 61 crystals, our DFT code and VASP agreed within 0.05 eV on a centre and 1 point on a share nine times in ten, but another choice of orbitals often changes a share by 10 to 60% of itself, and typically moves a centre by 0.1 eV, or by 0.3 for an early metal's d and 0.7 for a metal's p."}, "notes": ["Our DFT code projects the states on free atoms' orbitals, made orthogonal by Löwdin's method, and our own script averages over energy, so counts and shares are approximate.", "A shell's centre is the mean energy of the middle 80% of its filled states, over all its element's atoms, and its marks are the means around their 10% and 90% points. Its count includes its share of the bonds, so a formally empty shell has one too.", "Energies are from the valence-band top, and states are counted down to −17 eV. A shell may have gaps between its marks, so its centre is a mean and needn't be a level. Weight in a distant band can pull a mark far out, and the centre too.", "The shares of the highest filled and the lowest empty state are means over any states that are degenerate with them. Those within 0.3 eV can differ, since a flatter band nearby can outweigh that state.", "The rest of the states lies in shells that aren't named, such as most elements' outer s, or in no orbital, as between the atoms. Most metals' empty p shells aren't projected on, so their neighbours' counts and shares take in part of that weight.", "The empty d shell of Sr is projected on for the shares, and not for the counts.", "The d shell of Sr is wide enough to take in part of the neighbours' states, so its weight in the filled states can be too high."], "caution": "The crystal's structure or ground state is in some doubt; see the notes after the results.", "values": {"filled_shells": {"Al 3p": {"electrons_per_atom": 1.8, "centre_eV": null, "lower_mark_eV": null, "upper_mark_eV": -1.8}, "As 4s": {"electrons_per_atom": 1.6, "centre_eV": -10.29, "lower_mark_eV": -11.1, "upper_mark_eV": -6.9}, "As 4p": {"electrons_per_atom": 4.4, "centre_eV": -2.0, "lower_mark_eV": -4.3, "upper_mark_eV": -0.8}}, "shares_within_0.3_eV_of_the_valence_band_top_percent": {"As 4p": 86, "Sr 4d": 10, "Al 3p": 1, "the rest": 3}, "shares_within_0.3_eV_of_the_conduction_band_bottom_percent": {"Sr 4d": 40, "Al 3p": 15, "As 4p": 13, "As 4s": 9, "the rest": 24}, "shares_of_the_highest_filled_state_percent": {"As 4p": 94, "Sr 4d": 3, "the rest": 3}, "shares_of_the_lowest_empty_state_percent": {"Sr 4d": 49, "As 4p": 13, "Al 3p": 11, "As 4s": 6, "the rest": 21}}, "structure": {"cell": {"a": 7.084, "b": 16.2, "c": 4.217}, "sites": [["Sr", "2a", 0, 0, 0], ["Sr", "4g", 0.2983, 0.2027, 0], ["Al", "4g", 0.1204, 0.4203, 0], ["As", "4g", 0.2253, 0.5659, 0], ["As", "4g", 0.2644, 0.8426, 0]], "relaxed_in": "r²SCAN+rVV10", "starting_structure": "a calculated one from the Alexandria database"}, "ground_state": {"method": "r²SCAN+rVV10", "program": "our DFT code", "energy_above_hull_meV_per_atom": 23, "magnetic_order": "none"}, "notes_on_the_results": {"notes": ["Part of Al 3p lies far down, among the s bands, which pull its lower mark down to −10.4 eV, and can pull its centre too, which comes out at −4.70 eV, so neither is given as a value.", "The remaining notes are on the crystal's structure and ground state.", "The crystal lies 23 meV per atom above another structure of this formula, one from the Materials Project in space group C2/c.", "At its size, the gap in r²SCAN+rVV10 is typically 20 to 40% too narrow, by our tests, and can be under half the real one."]}, "run_times": {"this_property": ["Our DFT code, r²SCAN+rVV10 single point with density of states, 2 runs (18 atoms, 84 k-points, 416-point k-mesh for the density of states): 49 to 51 s each on 16 vCPUs (AMD EPYC).", "Of these, the runs added for the analysis of the shells (methods run: r²SCAN+rVV10) used 14 vCPU-minutes.", "Of these, the runs added for the analysis of the band edges (methods run: r²SCAN+rVV10) used 13 vCPU-minutes.", "A calculation may also rest on runs that weren't added for it."]}}